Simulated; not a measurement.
{"formula": "Ti3MnRh2Al3", "space_group": "P-62m", "property": "plasma frequency and Fermi velocity", "method": {"name": "r²SCAN", "program": "The DFT code and BoltzTraP2 26.3.1", "known_error": "In our tests on 28 metals, its plasma frequencies missed the measured ones by 13% in the median and were mostly too high, most of all in the magnets Fe and FeSn, at 1.7 and 2.6 times the measured."}, "notes": ["BoltzTraP2 interpolated the bands from 144 irreducible k-points. The sums over the Fermi surface are at 300 K, without spin–orbit coupling. The plasma frequency is Drude's, unscreened. All electrons are taken to have one mean free path λ, which isn't calculated. Correlations that make electrons heavier are left out."], "values": {"plasma_frequency_eV": 2.63, "rms_fermi_velocity_1e5_m_per_s": 2.88, "resistivity_times_mean_free_path_1e-16_ohm_m2": 22.7, "lowest_plasma_frequency_eV": 2.39, "highest_plasma_frequency_eV": 3.05, "resistivity_times_mean_free_path_along_best_axis_1e-16_ohm_m2": 17.1, "resistivity_times_mean_free_path_along_worst_axis_1e-16_ohm_m2": 27.1}, "structure": {"cell": {"a": 7.18, "c": 2.936}, "sites": [["Ti", "3f", 0.2672, 0, 0], ["Mn", "1b", 0, 0, 0.5], ["Rh", "2c", "1/3", "2/3", 0], ["Al", "3g", 0.6204, 0, 0.5]], "relaxed_in": "r²SCAN", "starting_structure": "a calculated one from the Alexandria database"}, "ground_state": {"method": "r²SCAN", "program": "dft", "energy_above_hull_meV_per_atom": 74, "magnetic_order": "none"}, "notes_on_the_results": {"notes": ["The plasma frequency is 2.39 eV in the ab plane and 3.05 along c, with a root mean square of 2.63. On their own k-mesh, these sums have 0.47 states per eV and atom at the Fermi level.", "The resistivity times λ is 27.1 × 10⁻¹⁶ Ω m² in the ab plane and 17.1 along c, with a harmonic mean of 22.7."]}, "run_times": {"this_property": ["r²SCAN single point with band energies, 2 runs (9 atoms, 468 k-points): 20 s (bands at 72 k-points) and 26 s (bands at 144 k-points) on 4 vCPUs (AMD EPYC).", "r²SCAN single point with band energies (9 atoms, 468 k-points, bands at 320 k-points): 15 s on 16 vCPUs (AMD EPYC).", "BoltzTraP2, band interpolation and Boltzmann transport, 2 runs (9 atoms, 5 bands): 3 s (72 irreducible k-points) and 3 s (144 irreducible k-points) on 4 vCPUs (Intel Xeon).", "Together these used 7.5 vCPU-minutes."]}}